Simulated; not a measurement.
{"formula": "P2Te", "space_group": "C2/m", "property": "Bader charges", "method": {"name": "r²SCAN+rVV10, with Bader's analysis of the density", "program": "our DFT code", "known_error": "In our tests on over 100 crystals, our DFT code's and VASP's mean charges of an element differed by 0.01 e in the median, and by about 0.3 e at most, in perchlorates, where our DFT code's match a calculation with all the electrons."}, "notes": ["Sites are numbered by element in the order of the structure's list, and are given only where an element's atoms differ by 0.05 e or more.", "A Bader charge is not an oxidation state: in a salt it's usually smaller, and in an alloy it also counts how the atoms share the space.", "Our own script averages the atoms' charges, and gives any maximum of the density on a bond between two like atoms of a non-metal or metalloid to those atoms.", "Electrons between the atoms, as in an electride, count as an atom's unless the density has a maximum there.", "The values leave out spin–orbit coupling."], "structure": {"cell": {"a": 11.075, "b": 3.217, "c": 9.681, "beta": 123.74}, "sites": [["P", "4i", 0.1202, 0, 0.0564], ["P", "4i", 0.3026, 0, 0.7573], ["Te", "4i", 0.474, 0, 0.6624]], "relaxed_in": "r²SCAN+rVV10", "starting_structure": "a calculated one from the Alexandria database"}, "values": {"mean_charges_e": {"P": -0.03, "Te": 0.06}, "charges_of_unlike_sites_e": {"P1": 0.02, "P2": -0.09}, "mean_basin_volumes_Å3": {"P": 19.8, "Te": 32.0}}, "ground_state": {"method": "r²SCAN+rVV10", "program": "our DFT code", "energy_above_hull_meV_per_atom": 95, "magnetic_order": "none"}, "run_times": {"this_property": ["Our DFT code, r²SCAN+rVV10 single point with Bader charges (6 atoms, 625 k-points): 10 s on 16 vCPUs (AMD EPYC)."]}}